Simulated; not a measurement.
{"formula": "TaNb4Ir5", "space_group": "P4/mmm", "property": "Mössbauer parameters", "of": {"nucleus": "193Ir"}, "method": {"name": "r²SCAN", "program": "dft", "known_error": "These runs use's own PAW data, which differ from the ground state's."}, "notes": ["Spin–orbit coupling is left out, which can move the gradients at and beside Ta and Ir. In our tests it moved some heavy elements' by next to nothing, and Bi's in Bi₂Se₃ by over half."], "caution": "Some of these results are doubtful; see the notes after them.", "structure": {"cell": {"a": 2.865, "c": 19.305}, "sites": [["Ta", "1a", 0, 0, 0], ["Nb", "2g", 0, 0, 0.2], ["Nb", "2g", 0, 0, 0.3999], ["Ir", "1d", 0.5, 0.5, 0.5], ["Ir", "2h", 0.5, 0.5, 0.0984], ["Ir", "2h", 0.5, 0.5, 0.3]], "relaxed_in": "r²SCAN", "starting_structure": "a calculated one from the Alexandria database"}, "values": {"sites": {"Ir1": {"isomer_shift_mm_per_s": 1.1, "quadrupole_splitting_mm_per_s": 1.2, "Vzz_1e21_V_per_m2": 7.81, "asymmetry": 0, "Vzz_axis": "along c"}, "Ir2": {"isomer_shift_mm_per_s": 1.01, "quadrupole_splitting_mm_per_s": 0.78, "Vzz_1e21_V_per_m2": 5.07, "asymmetry": 0, "Vzz_axis": "along c"}, "Ir3": {"isomer_shift_mm_per_s": 1.11, "quadrupole_splitting_mm_per_s": 0.86, "Vzz_1e21_V_per_m2": 5.57, "asymmetry": 0, "Vzz_axis": "along c"}}, "mean_isomer_shift_mm_per_s": 1.07}, "ground_state": {"method": "r²SCAN", "program": "dft", "energy_above_hull_meV_per_atom": 13, "magnetic_order": "none"}, "notes_on_the_results": {"notes": ["The parameters are for atoms at rest. Velocities are for the γ ray of 73 keV. The splitting has the sign of eQVzz, for the ground level's tabulated quadrupole moment Q of +751 mb (Stone, IAEA, INDC(NDS)-0833, 2021). A site's number counts its element's sites in the structure's order.", "At Ir1, a coarser mesh of k-points changes the quadrupole splitting by 0.10 mm/s.", "By Löwdin's projections in the DFT code, Ir1's d orbitals hold 7.91 electrons, and dxy + dx²−y² − (dxz + dyz)/2 − dz² is −0.01, with z along the axis of Vzz; Ir2's d orbitals hold 7.92 electrons, and dxy + dx²−y² − (dxz + dyz)/2 − dz² is −0.01, with z along the axis of Vzz; Ir3's d orbitals hold 7.91 electrons, and dxy + dx²−y² − (dxz + dyz)/2 − dz² is 0.00, with z along the axis of Vzz. These counts move charge from anions to cations, so they compare only between sites with like neighbours, and to about 0.03 electron. A positive imbalance makes Vzz more positive, but uneven p orbitals, which aren't counted, often outweigh it.", "The isomer shift is against Ir metal, from the density at the nucleus by a straight line that is fitted to the measured shifts of 7 sites. So few sites make the known error itself unsure, and five of them are complex ions, which we calculated in salts of our own choice."]}, "run_times": {"this_property": ["r²SCAN single point with electric field gradients (10 atoms, 2,352 k-points): 2.5 min on 4 vCPUs (Intel Xeon).", "r²SCAN single point with electric field gradients on a coarser k-mesh as a check (10 atoms, 1,156 k-points): 84 s on 4 vCPUs (Intel Xeon).", "r²SCAN single point (10 atoms, 576 k-points): 21 s on 4 vCPUs (AMD EPYC).", "Together these used 17 vCPU-minutes."]}}